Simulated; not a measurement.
{"formula": "Cu2ZnGeSe4", "space_group": "I-42m", "property": "the gap in a hybrid whose exact exchange follows the crystal's screening at every distance", "method": {"name": "a range-separated dielectric-dependent hybrid, starting from the crystal as relaxed in HSE06", "program": "dft", "run_in": "DD-RSH-CAM with spin–orbit coupling", "in_general": "DD-RSH-CAM (Chen et al., 2018, Phys. Rev. Materials 2, 073803) has full exact exchange at short range, and at long range a share 1/ε∞, by r²SCAN. Elements beyond Ni bring spin–orbit coupling, except beside some lanthanides. Zero-point motion is omitted. On 37 semiconductors without O or Cu, at measured cells, its mean error was 0.16 eV, and plain HSE06's 0.22. Many oxides' gaps are 0.5 to 1 eV too wide. The DFT code gives the permittivity, the screening and the levels. Our own scripts fit the range, and find the band edges, taking levels between the k-mesh's points from a like hybrid of shorter range.", "caveats": ["In our tests DD-RSH-CAM gives Cu₂O its measured gap, but makes those of CuCl, CuBr and CuI 0.5 to 0.8 eV too wide."]}, "notes": ["In our tests DD-RSH-CAM gives Cu₂O its measured gap, but makes those of CuCl, CuBr and CuI 0.5 to 0.8 eV too wide."], "structure": {"cell": {"a": 5.601, "c": 11.276}, "sites": [["Cu", "4d", 0, 0.5, 0.25], ["Zn", "2a", 0, 0, 0], ["Ge", "2b", 0, 0, 0.5], ["Se", "8i", 0.2421, 0.2421, 0.3731]], "relaxed_in": "HSE06", "starting_structure": "a calculated one from the Materials Project"}, "values": {"band_gap_by_DD-RSH-CAM_in_eV": 1.13, "excess_of_the_least_direct_gap_over_the_band_gap_by_DD-RSH-CAM_in_eV": 0, "electronic_permittivity_by_r²SCAN": 12.28, "inverse_range_of_the_screening_in_Å⁻¹": 1.2}, "notes_on_the_results": {"notes": ["The DFT code calculated the crystal as relaxed in HSE06, with no atom moved, and made its orbitals self-consistent in the dielectric-dependent hybrid DD-RSH-CAM. Here its share of exact exchange falls from 100% at short range to 8.1% at long range, and the rest is PBE's. The share is half way down when two electrons are 0.40 Å apart.", "The share at long range is the inverse of the electronic permittivity, which by perturbation theory in r²SCAN is 12.3, the mean of the principal values 12.2, 12.2 and 12.3.", "The inverse range, μ = 1.20 Å⁻¹, is fitted to the screening, as calculated at 758 wavevectors in the random-phase approximation on r²SCAN's bands.", "Band gap in DD-RSH-CAM, with spin–orbit coupling: 1.13 eV, direct, at Γ. Without the coupling the band gap is 1.22 eV.", "r²SCAN's own gap on this structure, without the coupling, is 0.14 eV."]}, "run_times": {"this_calculation": ["r²SCAN single point (8 atoms, 245 k-points): 9 s on 4 vCPUs (AMD EPYC 9R45).", "r²SCAN DFPT permittivity and Born charges with their ground state (8 atoms, 245 k-points, 9×9×9 k-mesh for the density and further k-points of its own for the field's response): 78 s on 16 vCPUs (AMD EPYC).", "RPA@r²SCAN dielectric matrix at one q-point with its ground state (8 atoms, 4 k-points, 738 empty bands, 150 eV screening cutoff): 11 s on 16 vCPUs (AMD EPYC).", "DD-RSH-CAM single point (8 atoms, 75 k-points): 28 s on 16 vCPUs (AMD EPYC).", "DD-RSH-CAM's screened stand-in single point with band energies (8 atoms, 75 k-points, bands at 1 k-point): 53 s on 16 vCPUs (AMD EPYC).", "r²SCAN+SOC single point with band energies (8 atoms, 75 k-points, with a search for the band edges over many further k-points): 4 s on one H100 GPU.", "DD-RSH-CAM+SOC single point (8 atoms, 75 k-points): 4.2 min on 16 vCPUs (AMD EPYC).", "Together these used 1.9 vCPU-hours and 4 s of an H100."]}}